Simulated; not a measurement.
{"formula": "C12H17PS", "space_group": "P1", "property": "electric field gradients and quadrupole couplings", "method": {"name": "r²SCAN+rVV10", "program": "dft", "known_error": "In our tests on 74 crystals, 83 quadrupole couplings of various elements lay typically 10% from the measured ones, and within 25% four times in five, though small ones can be far off."}, "notes": ["The gradients are for atoms at rest. Vzz is the tensor's principal value of largest size. A coupling is the size of eQVzz/h, for the isotope's tabulated quadrupole moment Q (Stone, IAEA, INDC(NDS)-0833, 2021). A site's number counts its element's sites in the structure's order.", "Our tests had no ²H. Where water or a CH₃, NH₃ or NH₄ group turns, a measured coupling is an average, and can be far smaller.", "The remaining notes are on the crystal's structure and ground state.", "In a crystal of molecules, the gap in r²SCAN+rVV10 was typically 35 to 45% narrower than by G₀W₀ in our tests."], "caution": "Some of these results are doubtful; see the notes after them.", "values": {"sites": {"C1": {"Vzz_1e21_V_per_m2": 3.03, "asymmetry": 0.09}, "C2": {"Vzz_1e21_V_per_m2": 0.7, "asymmetry": 0.37}, "C3": {"Vzz_1e21_V_per_m2": 3.36, "asymmetry": 0.05}, "C4": {"Vzz_1e21_V_per_m2": 0.86, "asymmetry": 0.3}, "C5": {"Vzz_1e21_V_per_m2": 0.92, "asymmetry": 0.16}, "C6": {"Vzz_1e21_V_per_m2": 0.85, "asymmetry": 0.84}, "C7": {"Vzz_1e21_V_per_m2": 0.99, "asymmetry": 0.17}, "C8": {"Vzz_1e21_V_per_m2": 0.7, "asymmetry": 0.87}, "C9": {"Vzz_1e21_V_per_m2": 2.08, "asymmetry": 0.68}, "C10": {"Vzz_1e21_V_per_m2": 3.07, "asymmetry": 0.09}, "C11": {"Vzz_1e21_V_per_m2": 3.21, "asymmetry": 0.12}, "C12": {"Vzz_1e21_V_per_m2": 0.92, "asymmetry": 0.71}, "C13": {"Vzz_1e21_V_per_m2": 0.82, "asymmetry": 0.31}, "C14": {"Vzz_1e21_V_per_m2": 0.83, "asymmetry": 0.1}, "C15": {"Vzz_1e21_V_per_m2": 3.4, "asymmetry": 0.05}, "C16": {"Vzz_1e21_V_per_m2": 3.07, "asymmetry": 0.1}, "C17": {"Vzz_1e21_V_per_m2": 3.18, "asymmetry": 0.03}, "C18": {"Vzz_1e21_V_per_m2": 0.96, "asymmetry": 0.89}, "C19": {"Vzz_1e21_V_per_m2": 3.2, "asymmetry": 0.11}, "C20": {"Vzz_1e21_V_per_m2": 3.03, "asymmetry": 0.13}, "C21": {"Vzz_1e21_V_per_m2": 2.17, "asymmetry": 0.58}, "C22": {"Vzz_1e21_V_per_m2": 0.68, "asymmetry": 0.94}, "C23": {"Vzz_1e21_V_per_m2": 3.0, "asymmetry": 0.14}, "C24": {"Vzz_1e21_V_per_m2": 0.67, "asymmetry": 0.89}, "H1": {"Vzz_1e21_V_per_m2": 2.74, "asymmetry": 0.02, "isotope": "2H", "quadrupole_coupling_size_MHz": 0.19, "highest_NQR_line_MHz": 0.143}, "H2": {"Vzz_1e21_V_per_m2": 2.69, "asymmetry": 0.02, "isotope": "2H", "quadrupole_coupling_size_MHz": 0.186, "highest_NQR_line_MHz": 0.14}, "H3": {"Vzz_1e21_V_per_m2": 2.67, "asymmetry": 0.02, "isotope": "2H", "quadrupole_coupling_size_MHz": 0.185, "highest_NQR_line_MHz": 0.139}, "H4": {"Vzz_1e21_V_per_m2": 2.79, "asymmetry": 0.03, "isotope": "2H", "quadrupole_coupling_size_MHz": 0.193, "highest_NQR_line_MHz": 0.146}, "H5": {"Vzz_1e21_V_per_m2": 2.77, "asymmetry": 0.04, "isotope": "2H", "quadrupole_coupling_size_MHz": 0.192, "highest_NQR_line_MHz": 0.145}, "H6": {"Vzz_1e21_V_per_m2": 2.73, "asymmetry": 0.02, "isotope": "2H", "quadrupole_coupling_size_MHz": 0.189, "highest_NQR_line_MHz": 0.142}, "H7": {"Vzz_1e21_V_per_m2": 2.8, "asymmetry": 0.03, "isotope": "2H", "quadrupole_coupling_size_MHz": 0.194, "highest_NQR_line_MHz": 0.146}, "H8": {"Vzz_1e21_V_per_m2": 2.84, "asymmetry": 0.04, "isotope": "2H", "quadrupole_coupling_size_MHz": 0.196, "highest_NQR_line_MHz": 0.149}, "H9": {"Vzz_1e21_V_per_m2": 2.75, "asymmetry": 0.02, "isotope": "2H", "quadrupole_coupling_size_MHz": 0.19, "highest_NQR_line_MHz": 0.144}, "H10": {"Vzz_1e21_V_per_m2": 2.78, "asymmetry": 0.03, "isotope": "2H", "quadrupole_coupling_size_MHz": 0.192, "highest_NQR_line_MHz": 0.146}, "H11": {"Vzz_1e21_V_per_m2": 2.7, "asymmetry": 0.02, "isotope": "2H", "quadrupole_coupling_size_MHz": 0.186, "highest_NQR_line_MHz": 0.141}, "H12": {"Vzz_1e21_V_per_m2": 2.78, "asymmetry": 0.03, "isotope": "2H", "quadrupole_coupling_size_MHz": 0.192, "highest_NQR_line_MHz": 0.145}, "H13": {"Vzz_1e21_V_per_m2": 2.88, "asymmetry": 0.07, "isotope": "2H", "quadrupole_coupling_size_MHz": 0.199, "highest_NQR_line_MHz": 0.152}, "H14": {"Vzz_1e21_V_per_m2": 2.8, "asymmetry": 0.04, "isotope": "2H", "quadrupole_coupling_size_MHz": 0.193, "highest_NQR_line_MHz": 0.147}, "H15": {"Vzz_1e21_V_per_m2": 2.79, "asymmetry": 0.02, "isotope": "2H", "quadrupole_coupling_size_MHz": 0.193, "highest_NQR_line_MHz": 0.145}, "H16": {"Vzz_1e21_V_per_m2": 2.81, "asymmetry": 0.03, "isotope": "2H", "quadrupole_coupling_size_MHz": 0.194, "highest_NQR_line_MHz": 0.147}, "H17": {"Vzz_1e21_V_per_m2": 2.84, "asymmetry": 0.05, "isotope": "2H", "quadrupole_coupling_size_MHz": 0.196, "highest_NQR_line_MHz": 0.15}, "H18": {"Vzz_1e21_V_per_m2": 2.8, "asymmetry": 0.03, "isotope": "2H", "quadrupole_coupling_size_MHz": 0.194, "highest_NQR_line_MHz": 0.147}, "H19": {"Vzz_1e21_V_per_m2": 2.64, "asymmetry": 0.03, "isotope": "2H", "quadrupole_coupling_size_MHz": 0.182, "highest_NQR_line_MHz": 0.138}, "H20": {"Vzz_1e21_V_per_m2": 2.79, "asymmetry": 0.02, "isotope": "2H", "quadrupole_coupling_size_MHz": 0.193, "highest_NQR_line_MHz": 0.146}, "H21": {"Vzz_1e21_V_per_m2": 2.82, "asymmetry": 0.03, "isotope": "2H", "quadrupole_coupling_size_MHz": 0.195, "highest_NQR_line_MHz": 0.148}, "H22": {"Vzz_1e21_V_per_m2": 2.65, "asymmetry": 0.02, "isotope": "2H", "quadrupole_coupling_size_MHz": 0.183, "highest_NQR_line_MHz": 0.138}, "H23": {"Vzz_1e21_V_per_m2": 2.84, "asymmetry": 0.03, "isotope": "2H", "quadrupole_coupling_size_MHz": 0.196, "highest_NQR_line_MHz": 0.149}, "H24": {"Vzz_1e21_V_per_m2": 2.85, "asymmetry": 0.04, "isotope": "2H", "quadrupole_coupling_size_MHz": 0.197, "highest_NQR_line_MHz": 0.15}, "H25": {"Vzz_1e21_V_per_m2": 2.81, "asymmetry": 0.06, "isotope": "2H", "quadrupole_coupling_size_MHz": 0.194, "highest_NQR_line_MHz": 0.148}, "H26": {"Vzz_1e21_V_per_m2": 2.82, "asymmetry": 0.05, "isotope": "2H", "quadrupole_coupling_size_MHz": 0.195, "highest_NQR_line_MHz": 0.149}, "H27": {"Vzz_1e21_V_per_m2": 2.82, "asymmetry": 0.08, "isotope": "2H", "quadrupole_coupling_size_MHz": 0.195, "highest_NQR_line_MHz": 0.15}, "H28": {"Vzz_1e21_V_per_m2": 2.89, "asymmetry": 0.05, "isotope": "2H", "quadrupole_coupling_size_MHz": 0.2, "highest_NQR_line_MHz": 0.152}, "H29": {"Vzz_1e21_V_per_m2": 2.77, "asymmetry": 0.01, "isotope": "2H", "quadrupole_coupling_size_MHz": 0.191, "highest_NQR_line_MHz": 0.144}, "H30": {"Vzz_1e21_V_per_m2": 2.69, "asymmetry": 0.02, "isotope": "2H", "quadrupole_coupling_size_MHz": 0.186, "highest_NQR_line_MHz": 0.14}, "H31": {"Vzz_1e21_V_per_m2": 2.84, "asymmetry": 0.07, "isotope": "2H", "quadrupole_coupling_size_MHz": 0.197, "highest_NQR_line_MHz": 0.151}, "H32": {"Vzz_1e21_V_per_m2": 2.77, "asymmetry": 0.05, "isotope": "2H", "quadrupole_coupling_size_MHz": 0.191, "highest_NQR_line_MHz": 0.146}, "H33": {"Vzz_1e21_V_per_m2": 2.68, "asymmetry": 0.01, "isotope": "2H", "quadrupole_coupling_size_MHz": 0.186, "highest_NQR_line_MHz": 0.14}, "H34": {"Vzz_1e21_V_per_m2": 2.66, "asymmetry": 0.02, "isotope": "2H", "quadrupole_coupling_size_MHz": 0.184, "highest_NQR_line_MHz": 0.139}, "P1": {"Vzz_1e21_V_per_m2": 1.47, "asymmetry": 0.22}, "P2": {"Vzz_1e21_V_per_m2": 1.43, "asymmetry": 0.18}, "S1": {"Vzz_1e21_V_per_m2": 19.0, "asymmetry": 0.04, "Vzz_axis": "towards a neighbouring P", "isotope": "33S", "quadrupole_coupling_size_MHz": 31.9, "highest_NQR_line_MHz": 15.9}, "S2": {"Vzz_1e21_V_per_m2": 18.9, "asymmetry": 0.04, "Vzz_axis": "towards a neighbouring P", "isotope": "33S", "quadrupole_coupling_size_MHz": 31.7, "highest_NQR_line_MHz": 15.9}}}, "structure": {"cell": {"a": 7.013, "b": 8.947, "c": 9.89, "alpha": 75.68, "beta": 84.7, "gamma": 83.24}, "sites": [["C", "1a", 0, 0, 0], ["C", "1a", 0.0164, 0.5415, 0.6759], ["C", "1a", 0.0241, 0.9619, 0.7655], ["C", "1a", 0.1187, 0.1974, 0.221], ["C", "1a", 0.1412, 0.4745, 0.5668], ["C", "1a", 0.1313, 0.1002, 0.3723], ["C", "1a", 0.1493, 0.3667, 0.2037], ["C", "1a", 0.1599, 0.9292, 0.3691], ["C", "1a", 0.1863, 0.046, 0.9801], ["C", "1a", 0.2098, 0.0071, 0.7457], ["C", "1a", 0.2901, 0.0497, 0.8522], ["C", "1a", 0.3259, 0.9102, 0.2607], ["C", "1a", 0.3424, 0.7604, 0.2125], ["C", "1a", 0.5042, 0.6452, 0.8673], ["C", "1a", 0.625, 0.2219, 0.418], ["C", "1a", 0.6446, 0.3734, 0.3432], ["C", "1a", 0.6431, 0.1807, 0.5616], ["C", "1a", 0.6653, 0.5336, 0.8251], ["C", "1a", 0.6824, 0.4835, 0.412], ["C", "1a", 0.6817, 0.2902, 0.6307], ["C", "1a", 0.7004, 0.4429, 0.5562], ["C", "1a", 0.8455, 0.5072, 0.9089], ["C", "1a", 0.9194, 0.9592, 0.8926], ["C", "1a", 1.0113, 0.4378, 0.8245], ["H", "1a", 0.003, 0.1276, 0.4366], ["H", "1a", 0.0277, 0.8935, 0.341], ["H", "1a", 0.0627, 0.6537, 0.6786], ["H", "1a", 0.0359, 0.4204, 0.2649], ["H", "1a", 0.1017, 0.3603, 0.5658], ["H", "1a", 0.1504, 0.4283, 0.8695], ["H", "1a", 0.1271, 0.5496, 0.4621], ["H", "1a", 0.1472, 0.4322, 0.095], ["H", "1a", 0.1935, 0.8538, 0.4711], ["H", "1a", 0.2124, 0.748, 0.1649], ["H", "1a", 0.255, 0.1309, 0.4161], ["H", "1a", 0.2927, 0.4617, 0.5896], ["H", "1a", 0.2931, 0.0084, 0.6476], ["H", "1a", 0.2877, 0.3764, 0.2414], ["H", "1a", 0.365, 0.6619, 0.3018], ["H", "1a", 0.3831, 0.6631, 0.8011], ["H", "1a", 0.4337, 0.0872, 0.8374], ["H", "1a", 0.4641, 0.7548, 0.1359], ["H", "1a", 0.4609, 0.9182, 0.305], ["H", "1a", 0.4518, 0.5984, 0.9753], ["H", "1a", 0.5526, 0.7589, 0.8589], ["H", "1a", 0.6089, 0.4215, 0.8391], ["H", "1a", 0.5984, 0.1363, 0.3628], ["H", "1a", 0.6299, 0.4047, 0.2312], ["H", "1a", 0.6305, 0.062, 0.6192], ["H", "1a", 0.6968, 0.6024, 0.3552], ["H", "1a", 0.6966, 0.2547, 0.7425], ["H", "1a", 0.7731, 0.9273, 0.9086], ["H", "1a", 0.8178, 0.4317, 1.0125], ["H", "1a", 0.8804, 0.6182, 0.9237], ["H", "1a", 0.9147, 0.9975, 0.0976], ["H", "1a", 0.9598, 0.9298, 0.6823], ["H", "1a", 0.986, 0.3201, 0.8214], ["H", "1a", 0.978, 0.1886, 0.1847], ["P", "1a", 0.2994, 0.0906, 0.1213], ["P", "1a", 0.7591, 0.588, 0.6409], ["S", "1a", 0.5408, 0.1856, 0.0584], ["S", "1a", 0.6859, 0.8, 0.535]], "relaxed_in": "r²SCAN+rVV10", "starting_structure": "a measured one from the Crystallography Open Database"}, "ground_state": {"method": "r²SCAN+rVV10", "program": "dft", "energy_above_hull_meV_per_atom": 76, "magnetic_order": "none"}, "notes_on_the_results": {"notes": ["By Löwdin's projections, S1's p orbital along the axis of Vzz holds 1.19 electrons, and the two across it 1.78 each on average; S2's p orbital along the axis of Vzz holds 1.19 electrons, and the two across it 1.78 each on average. These counts move charge from anions to cations, so they compare only between sites with like neighbours, and to about 0.03 electron. In our tests such counts followed large changes of a gradient, but not always those of about 10%.", "Where the asymmetry is near 1, Vzz's sign and axis say little.", "The remaining notes are on the crystal's structure and ground state.", "Its volume ends 6% smaller than in the measured structure from which it began. The calculation leaves out thermal and zero-point expansion."]}, "run_times": {"this_property": ["r²SCAN+rVV10 single point with electric field gradients (62 atoms, 80 k-points): 40 s on 16 vCPUs (AMD EPYC).", "r²SCAN+rVV10 single point (62 atoms, 80 k-points): 78 s on 16 vCPUs (AMD EPYC).", "Together these used 31 vCPU-minutes."]}}